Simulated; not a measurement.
{"material": "amorphous Al₆₂P₂₅Na₁₃ oxide", "nominal_atomic_percent": {"Al": 23.66, "Na": 4.96, "O": 61.83, "P": 9.54}, "how_its_cells_were_made": "The learned potential PET-MAD-S 1.6 cooled 6 melts of about 100 atoms (starting temperature 3600 to 4200 K) at 79 to 92 K/ps, with its pressure corrected to DFT's, to 45% of their starting temperature, and then to 300 K in a few ps. VASP, in r²SCAN+rVV10 without spin, then relaxed each glass's atoms and volume at 0 K. Springs kept the hot anions from pairing. So fast a quench leaves more disorder than a real glass has, and the composition may really crystallise or unmix.", "cell": "Number 1 of 6. One cell's values scatter about the glass's.", "atoms_in_the_cell": {"Al": 24, "Na": 5, "O": 61, "P": 9}, "structure": {"method": "A learned potential's quench, last relaxed in r²SCAN+rVV10 by our DFT code.", "cubic_cell_side_angstrom": 10.545, "positions_angstrom": {"Al": [[6.48, 5.16, 1.17], [7.57, 9.6, 4.87], [9.06, 8.69, 6.78], [6.57, 1.75, 5.56], [3.87, 7.65, 5.51], [1.02, 4.84, 0.06], [0.43, 9.57, 4.18], [10.05, 2.17, 2.66], [9.72, 0.97, 5.11], [5.03, 5.62, 4.02], [6.08, 7.78, 2.87], [4.96, 0.85, 1.95], [1.2, 7.73, 8.91], [1.6, 9.45, 1.21], [8.5, 2.78, 7.53], [3.48, 5.6, 9.79], [6.42, 6.83, 6.55], [1.8, 1.92, 5.05], [2.6, 5.05, 6.7], [3.99, 4.11, 1.47], [8.83, 5.82, 7.94], [10.48, 3.67, 5.89], [4.36, 8.51, 8.41], [10.04, 9.82, 9.41]], "Na": [[1.93, 6.45, 3.22], [5.67, 4.16, 8.11], [2.45, 2.81, 8.79], [8.49, 9.79, 1.78], [2.04, 10.21, 7.21]], "O": [[2.66, 4.28, 0.31], [9.74, 2.04, 6.56], [7.15, 9.01, 3.35], [5.62, 0.17, 5.56], [1.16, 6.14, 7.11], [10.4, 8.78, 8.02], [4.75, 7.48, 3.99], [3.43, 9.4, 5.37], [6.67, 1.18, 2.28], [0.83, 7.77, 5.13], [4.9, 7.7, 6.93], [6.34, 6.05, 2.67], [1.82, 0.69, 1.05], [0.11, 5.32, 5.02], [0.67, 8.92, 10.35], [6.9, 2.65, 6.96], [1.75, 3.43, 6.24], [1.12, 2.93, 1.93], [8.21, 10.07, 7.67], [5.97, 5.57, 5.47], [4.3, 7.32, 9.82], [7.4, 8.27, 6.07], [7.16, 6.06, 7.92], [3.48, 1.34, 5.53], [7.97, 5.3, 0.31], [6.52, 0.73, 8.98], [0.04, 0.96, 9.31], [3.97, 4.59, 3.11], [0.36, 3.37, 9.79], [3.22, 9.08, 0.7], [3.68, 2.24, 1.68], [2.62, 8.34, 8.12], [8.36, 9.85, 10.04], [4.2, 10.34, 8.55], [7.92, 0.82, 5.01], [1.71, 6.23, 9.72], [2.21, 1.36, 3.42], [9.6, 1.86, 0.89], [8.82, 7.57, 1.08], [10.34, 5.52, 1.09], [9.99, 0.48, 3.29], [9.48, 6.9, 6.57], [3.35, 6.7, 1.45], [1.18, 8.91, 2.77], [3.51, 4.87, 8.16], [6.18, 2.74, 4.15], [9.37, 4.33, 7.23], [0.93, 0.35, 5.41], [6.3, 8.8, 8.9], [3.16, 6.05, 5.39], [4.54, 2.22, 9.16], [9.44, 9.48, 5.23], [5.0, 0.37, 0.31], [0.11, 2.65, 4.39], [8.43, 2.91, 2.98], [8.62, 2.52, 9.26], [5.44, 8.23, 1.3], [5.01, 4.96, 0.22], [4.39, 0.07, 3.41], [9.6, 6.43, 9.42], [6.28, 3.5, 1.79]], "P": [[7.31, 9.91, 8.9], [2.16, 1.82, 2.0], [0.32, 6.56, 5.88], [6.96, 2.59, 2.83], [4.19, 0.11, 4.94], [4.07, 7.82, 0.77], [4.97, 0.83, 9.39], [9.92, 2.19, 9.99], [9.15, 6.29, 0.41]]}}, "density": {"method": "The volume that VASP's r²SCAN+rVV10 gave after the learned potential's quench.", "known_error": "It was 4% from the measured density (root mean square) in 45 oxide glasses and dense films.", "g_per_cm3": 2.86}, "thermal_conductivity": {"method": "Calculated by the harmonic theory of Allen and Feldman, in r²SCAN+rVV10 without spin, by our plane-wave PAW DFT code. That relaxed the cell's atoms again at its volume, to 0.003 eV/Å, and found its force constants by perturbation theory, at 500 eV and Γ. They were interpolated to 4×4×4 wavevectors, with the long-ranged forces of the Born charges. A mode's diffusivity sums its couplings to the others by the heat flux, and we gave that sum's delta function a Gaussian's standard deviation of 1.5 meV, which is four spacings of the lower half of the modes. The modes have Bose–Einstein statistics, and the structure is frozen at every temperature. Anharmonicity, the long free paths of sound waves, any electrons' heat and a film's interfaces are left out.", "known_error": "It usually reads low, and it failed its check on films. For about 55 bulk oxide glasses at room temperature, it gave a median 0.8 of the measured value, and 0.65 to 1.1 for eight in ten. About a quarter of those were measured as diffusivities, which we multiplied by our own heat capacities. For 19 oxide and nitride films the median was 0.8 too, but that range was 0.5 to 1.6, and it predicted the changes between one laboratory's films no better than assuming none. In–Zn and In–Ga–Zn oxides read 0.45 to 0.75, and no oxide of Hf or Zr could be checked. Other temperatures are nearly unchecked, and the cold values can be much lower still, as Si₃N₄'s was at 100 K.", "at_300_k_w_per_m_k": 1.03, "along_x_y_and_z_at_300_k_w_per_m_k": [1.11, 0.965, 1.01], "by_temperature_w_per_m_k": {"100 K": 0.47, "150 K": 0.681, "200 K": 0.836, "250 K": 0.948, "300 K": 1.03, "400 K": 1.14, "500 K": 1.2, "600 K": 1.24}}, "dielectric_response": {"method": "Perturbation theory in r²SCAN+rVV10 by our DFT code, on a shifted 2×2×2 mesh, with the ions' part from the harmonic modes at Γ. One soft mode can dominate that part in a cell.", "known_error": "These weren't themselves checked against measurements. In 356 oxide cells both constants were a median 2% above those of a method in VASP, whose static constant erred by about 25% against measured oxides. That one was 1.6 to 1.8 times too high for five of nine films with much La or Zr, and only 0.4 to 0.6 of the four highest measured constants, those of Nb₂O₅, SrTa₂O₆, LaLuO₃ and a bismuth borate.", "electronic_dielectric_constant": 2.53, "static_dielectric_constant": 8.55, "mean_born_charges_e": {"Al": 2.75, "Na": 1.13, "O": -1.67, "P": 3.37}}, "run_times": ["r²SCAN+rVV10 relaxation, perturbation theory with a field and Allen–Feldman sums in our DFT code (99 atoms): 342 s on 16 vCPUs (AMD EPYC)."]}